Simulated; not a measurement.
{"material": "amorphous Hf₃₅Ti₃₅Zr₃₀ oxide", "nominal_atomic_percent": {"Hf": 11.67, "O": 66.67, "Ti": 11.67, "Zr": 10.0}, "how_its_cells_were_made": "The learned potential PET-MAD-S 1.6 cooled 6 melts of about 101 atoms (starting temperature 4100 to 4500 K) at 91 to 98 K/ps, with its pressure corrected to DFT's, to 45% of their starting temperature, and then to 300 K in a few ps. VASP, in r²SCAN+rVV10 without spin, then relaxed each glass's atoms and volume at 0 K. Springs kept the hot anions from pairing. So fast a quench leaves more disorder than a real glass has, and the composition may really crystallise or unmix.", "cells": 6, "density": {"method": "The volume that VASP's r²SCAN+rVV10 gave after the learned potential's quench.", "known_error": "It was 4% from the measured density (root mean square) in 45 oxide glasses and dense films.", "g_per_cm3": 6.28}, "thermal_conductivity": {"method": "Calculated by the harmonic theory of Allen and Feldman, in r²SCAN+rVV10 without spin, by our plane-wave PAW DFT code. That relaxed each cell's atoms again at its volume, to 0.003 eV/Å, and found its force constants by perturbation theory, at 500 eV and Γ. They were interpolated to 4×4×4 wavevectors, with the long-ranged forces of the Born charges. A mode's diffusivity sums its couplings to the others by the heat flux, and we gave that sum's delta function a Gaussian's standard deviation of 1.1 to 1.2 meV, which is four spacings of the lower half of the modes. The modes have Bose–Einstein statistics, and the structure is frozen at every temperature. Anharmonicity, the long free paths of sound waves, any electrons' heat and a film's interfaces are left out.", "known_error": "It usually reads low, and it failed its check on films. For about 55 bulk oxide glasses at room temperature, it gave a median 0.8 of the measured value, and 0.65 to 1.1 for eight in ten. About a quarter of those were measured as diffusivities, which we multiplied by our own heat capacities. For 19 oxide and nitride films the median was 0.8 too, but that range was 0.5 to 1.6, and it predicted the changes between one laboratory's films no better than assuming none. In–Zn and In–Ga–Zn oxides read 0.45 to 0.75, and no oxide of Hf or Zr could be checked. Other temperatures are nearly unchecked, and the cold values can be much lower still, as Si₃N₄'s was at 100 K.", "numerical_tests": "In tests on three to fourteen oxide cells each, other k-points, a higher cutoff or HSE06 moved the value at 300 K by under 2%. Twice the atoms moved Al₂O₃'s by 2%, and SiO₂'s by −1 ± 8%. VASP's force constants, with our own sum, agreed within 3% in two cells.", "cautions": ["Some of these results are doubtful; see the notes after them."], "at_300_k_w_per_m_k": 0.923, "its_standard_error_over_the_cells": 0.03, "by_cell_at_300_k_w_per_m_k": {"1": 0.852, "2": 0.928, "3": 0.862, "4": 0.868, "5": 0.999, "6": 1.03}, "thermal_diffusivity_at_300_k_mm2_per_s": 0.365, "by_temperature_w_per_m_k": {"100 K": 0.421, "150 K": 0.607, "200 K": 0.747, "250 K": 0.849, "300 K": 0.923, "400 K": 1.02, "500 K": 1.07, "600 K": 1.1}, "notes_on_the_results": {"cautions": ["In cell 1, some interpolated modes away from Γ are imaginary, and are left out."]}}, "minimum_thermal_conductivity": {"method": "Cahill and Pohl's formula, for comparison, with the speeds of sound from Voigt's averages of VASP's r²SCAN+rVV10 elastic constants. For those a learned potential proposed how the ions follow a strain.", "known_error": "For about 75 oxides and nitrides, the value at 300 K was a median 1.0 times the measured one, and 0.7 to 1.6 for eight in ten. Such cells' Young's moduli average about a fifth under the measured ones, so the speeds are probably a tenth low.", "longitudinal_and_transverse_speeds_km_per_s": [5.27, 2.77], "at_300_k_w_per_m_k": 1.0, "at_high_temperature_w_per_m_k": 1.1}, "thermodynamics": {"method": "Our harmonic sums over the same r²SCAN+rVV10 modes of our DFT code, at constant volume.", "known_error": "They weren't checked against measurements. They leave out anharmonicity, expansion, the glass transition and the configurational entropy.", "heat_capacity_j_per_g_k": {"100 K": 0.156, "150 K": 0.243, "200 K": 0.312, "250 K": 0.364, "300 K": 0.402, "400 K": 0.451, "500 K": 0.478, "600 K": 0.495}, "vibrational_entropy_at_300_k_j_per_k_and_mole_of_atoms": 18.7, "zero_point_energy_mev_per_atom": 70.7}, "vibrations": {"method": "Our sums over the same harmonic r²SCAN+rVV10 modes and Allen–Feldman diffusivities of our DFT code, with the cells pooled. A participation ratio is 1 where all atoms share a mode's energy equally.", "known_error": "They weren't checked against measurements. In four cells of various glasses, VASP's wavenumbers agreed within about 5 cm⁻¹ (root mean square). So small a cell describes the lowest band poorly, and overstates a localised mode's participation ratio.", "columns": ["per cent of the modes", "their mean diffusivity in mm²/s", "per cent of the conductivity at 300 K", "their mean participation ratio at Γ", "per cent of the infrared intensity at Γ, by the Born charges of every cell"], "by_wavenumber_per_cm": {"0 to 50": [1.4, 0.969, 5.1, 0.17, 0.0], "50 to 100": [6.0, 0.532, 11.6, 0.21, 0.7], "100 to 150": [8.5, 0.414, 12.5, 0.28, 1.6], "150 to 200": [8.4, 0.382, 11.1, 0.37, 3.2], "200 to 250": [8.5, 0.355, 10.0, 0.42, 5.2], "250 to 300": [8.4, 0.341, 9.1, 0.43, 8.2], "300 to 350": [7.8, 0.33, 7.8, 0.44, 12.3], "350 to 400": [7.5, 0.317, 6.8, 0.41, 12.2], "400 to 450": [7.4, 0.315, 6.2, 0.38, 12.7], "450 to 500": [7.2, 0.308, 5.3, 0.35, 11.4], "500 to 550": [6.5, 0.288, 4.2, 0.34, 8.9], "550 to 600": [5.2, 0.297, 3.1, 0.3, 6.7], "600 to 650": [4.5, 0.281, 2.3, 0.28, 5.7], "650 to 700": [3.0, 0.286, 1.4, 0.29, 3.0], "700 to 750": [3.2, 0.331, 1.5, 0.29, 2.4], "750 to 800": [3.0, 0.284, 1.1, 0.23, 2.3], "800 to 850": [2.1, 0.204, 0.5, 0.15, 1.7], "850 to 900": [1.2, 0.192, 0.2, 0.07, 1.6], "900 to 950": [0.2, 0.217, 0.0, 0.03, 0.2], "950 to 1000": [0.1, 0.037, 0.0, 0.02, 0.1]}}, "dielectric_response": {"method": "Perturbation theory in r²SCAN+rVV10 by our DFT code, on a shifted 2×2×2 mesh, with the ions' part from the harmonic modes at Γ. One soft mode can dominate that part in a cell, so these are medians over every cell.", "known_error": "These weren't themselves checked against measurements. In 356 oxide cells both constants were a median 2% above those of a method in VASP, whose static constant erred by about 25% against measured oxides. That one was 1.6 to 1.8 times too high for five of nine films with much La or Zr, and only 0.4 to 0.6 of the four highest measured constants, those of Nb₂O₅, SrTa₂O₆, LaLuO₃ and a bismuth borate.", "electronic_dielectric_constant": 4.71, "static_dielectric_constant": 22.0, "mean_born_charges_e": {"Hf": 5.17, "O": -2.54, "Ti": 4.83, "Zr": 5.26}}, "run_times": ["r²SCAN+rVV10 relaxation, perturbation theory with a field and Allen–Feldman sums in our DFT code, 6 runs (96 to 102 atoms): 641 to 914 s each on 16 vCPUs (AMD EPYC, Intel Xeon)."]}